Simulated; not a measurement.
{"formula": "Sr2Ag3AlGe4", "space_group": "P-4m2", "property": "electric field gradients and quadrupole couplings", "method": {"name": "r²SCAN", "program": "dft", "known_error": "In our tests on 74 crystals, 83 quadrupole couplings of various elements lay typically 10% from the measured ones, and within 25% four times in five, though small ones can be far off."}, "notes": ["The gradients are for atoms at rest. Vzz is the tensor's principal value of largest size. A coupling is the size of eQVzz/h, for the isotope's tabulated quadrupole moment Q (Stone, IAEA, INDC(NDS)-0833, 2021). A site's number counts its element's sites in the structure's order."], "structure": {"cell": {"a": 4.307, "c": 11.555}, "sites": [["Sr", "2g", 0, 0.5, 0.2513], ["Ag", "1a", 0, 0, 0], ["Ag", "2g", 0, 0.5, 0.6399], ["Al", "1b", 0.5, 0.5, 0], ["Ge", "1c", 0.5, 0.5, 0.5], ["Ge", "1d", 0, 0, 0.5], ["Ge", "2g", 0, 0.5, 0.8642]], "relaxed_in": "r²SCAN", "starting_structure": "a calculated one from the Alexandria database"}, "values": {"sites": {"Sr": {"Vzz_1e21_V_per_m2": 2.4, "asymmetry": 0.34, "isotope": "87Sr", "quadrupole_coupling_size_MHz": 17.7, "highest_NQR_line_MHz": 2.92}, "Ag1": {"Vzz_1e21_V_per_m2": -3.52, "asymmetry": 0.0}, "Ag2": {"Vzz_1e21_V_per_m2": -7.01, "asymmetry": 0.13}, "Al": {"Vzz_1e21_V_per_m2": -1.09, "asymmetry": 0.0, "Vzz_axis": "along c", "isotope": "27Al", "quadrupole_coupling_size_MHz": 3.85, "highest_NQR_line_MHz": 1.16}, "Ge1": {"Vzz_1e21_V_per_m2": -11.9, "asymmetry": 0.0, "isotope": "73Ge", "quadrupole_coupling_size_MHz": 56.4, "highest_NQR_line_MHz": 9.4}, "Ge2": {"Vzz_1e21_V_per_m2": -12.0, "asymmetry": 0.0, "isotope": "73Ge", "quadrupole_coupling_size_MHz": 57.1, "highest_NQR_line_MHz": 9.52}, "Ge3": {"Vzz_1e21_V_per_m2": -2.52, "asymmetry": 0.28, "isotope": "73Ge", "quadrupole_coupling_size_MHz": 11.9, "highest_NQR_line_MHz": 1.98}}}, "ground_state": {"method": "r²SCAN", "program": "dft", "energy_above_hull_meV_per_atom": 57, "magnetic_order": "none"}, "notes_on_the_results": {"notes": ["By Löwdin's projections, Al's p orbital along the axis of Vzz holds 0.71 electrons, and the two across it 0.68 each on average. These counts move charge from anions to cations, so they compare only between sites with like neighbours, and to about 0.03 electron. In our tests an imbalance of under 0.2 electron followed the gradient poorly.", "At Sr, Ag1, Ag2, Ge1, Ge2 and Ge3, a coarser mesh of k-points may change the gradient by up to a quarter, or by 0.04 × 10²¹ V/m² where it is small."]}, "run_times": {"this_property": ["r²SCAN single point with electric field gradients (10 atoms, 1,960 k-points): 13 s on 16 vCPUs (AMD EPYC).", "r²SCAN single point with electric field gradients (10 atoms, 864 k-points): 38 s on 4 vCPUs (AMD EPYC).", "r²SCAN single point (10 atoms, 384 k-points): 32 s on 4 vCPUs (AMD EPYC).", "Together these used 8.1 vCPU-minutes."]}}